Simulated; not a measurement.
{"material": "amorphous Mg₀.₉Al₀.₁O₁.₀₅ on monolayer MoS₂", "family": "amorphous insulators on monolayer channels", "design": {"channel": "MoS2", "host": "Mg", "guest": "Al", "share": 0.1, "nitrogen": 0}, "what": "one periodic stack of amorphous Mg₀.₉Al₀.₁O₁.₀₅ and monolayer MoS₂, with two interfaces", "formula": "Al8Mg67Mo12H8O83S24", "method": "A stack is periodic, with one perfect trigonal prismatic sheet of 12 formula units between the two faces of a film of the insulator. The film was melted and quenched alone by the learned potential PET-MAD, with every mass set to 25 u, and four hydrogens on each face, which extra anions balance (two H₂O in an oxide). Restraints kept it within 21 Å, the anions apart, and each hydrogen on an anion near its face. That potential, with D3's dispersion, laid the sheet on the film and set the stack's height. Then r²SCAN+rVV10 relaxed its atoms for up to about eight steps at Γ, and r²SCAN at one other k-point lined up the sheet and the film's middle by the potentials at their atoms. The insulator's edges are medians over 6 cells of the glass alone, which PET-MAD quenched and r²SCAN relaxed. They are from PBE0 with 1/ε∞ of exact exchange, in one snapshot of PET-MAD's zero-point and 300 K vibrations. The sheet is cut from the 2H crystal, as r²SCAN+rVV10 relaxes that. Its edges are the free sheet's in HSE06, each moved as spin–orbit coupling moves r²SCAN's. The code is our DFT code, but for the crystal, the spin–orbit shifts and the glass's ε∞, which are VASP's.", "check_against_measurements": {"summary": "This method failed its check, against 20 barriers for holes by photoemission on MoS₂ and WS₂ of one or more layers. A change of insulator was 1.31 eV off (root mean square), where 0.5 was allowed and predicting no change gives 1.28. The values were 1.0 eV off, and the worst, one each of TiO₂ and ZnO, 2.5 eV. Three changes of channel on silica were 0.95 eV off, against 0.57. Six conduction edges by internal photoemission were from 0.4 eV too low to 1.4 eV too high. These figures are from before hydrogen was tethered to the anions in the melt. The channel's gap, which the barrier for electrons subtracts, is unchecked, as are the density, the permittivity and the bonds.", "properties": {}}, "caveats": ["The barriers rest on the dipoles of the film's faces, which the potential and the assumed amount of hydrogen set, and the standard errors leave that out. The potential feels no long-range field, and nothing keeps a film unpolarised. So a stack's barriers are for the film's middle, between faces whose own can differ by 2 eV. An insulator that is grown on a sheet may meet it quite differently, and its screening of the sheet's gap isn't included.", "A stack has a gap if r²SCAN gives it over 0.3 eV at its one k-point. The others are averaged in, and the mean is unsound if they are the majority.", "By our own rule, a cell is partly crystallised if its cations' strongest Bragg peak is over half a perfect crystal's. Glassy ones have 0.15 to 0.4 of it, and some lie between.", "The hybrid's gaps of these glasses can miss those of real films by about 2 eV either way. Silica's is 9.9 eV against a measured 8.9 (Afanas'ev and Stesmans, 2000).", "The quick quench leaves defects in some films, such as molecules of water, or silicon with under four anions."], "this_stack": {"electron_barrier_ev": 2.88, "hole_barrier_ev": 0.76, "r2scan_gap_at_one_k_point_ev": 0.928}, "mean_of_all_stacks": {"electron_barrier_ev": 2.899, "hole_barrier_ev": 0.736, "percent_with_a_gap": 100.0}, "partly_crystallised": false, "strongest_bragg_peak_of_the_cations": 0.166, "closest_pair_across_without_hydrogen": {"atoms": "S–Mg", "angstrom": 2.68}, "hydrogens_on_no_anion": 0, "oxygens_with_two_or_more_hydrogens": 0, "quench_ps": 15.0, "structure_from_learned_potential": {"lattice_angstrom": [[11.0, 0.0, 0.0], [-5.5, 9.526, 0.0], [0.0, 0.0, 27.207]], "sites_fractional": [["Mo", 0.1868, 0.6889, 0.0565], ["S", 0.8556, 0.3574, 0.0034], ["S", 0.8543, 0.3555, 0.116], ["Mo", 0.3546, 0.0219, 0.0572], ["S", 0.0197, 0.6876, 0.0001], ["S", 0.023, 0.6901, 0.1149], ["Mo", 0.1888, 0.1881, 0.0578], ["S", 0.8574, 0.8568, 0.9997], ["S", 0.8544, 0.854, 0.114], ["Mo", 0.3577, 0.5222, 0.0564], ["S", 0.0224, 0.1902, 0.0014], ["S", 0.0222, 0.187, 0.1154], ["Mo", 0.5231, 0.8555, 0.0556], ["S", 0.1868, 0.5196, 0.0008], ["S", 0.1917, 0.5246, 0.1134], ["Mo", 0.522, 0.3549, 0.0572], ["S", 0.1886, 0.0223, 0.0004], ["S", 0.189, 0.0216, 0.1148], ["Mo", 0.6901, 0.6886, 0.0558], ["S", 0.3549, 0.3534, 0.9999], ["S", 0.3566, 0.3563, 0.1142], ["Mo", 0.8558, 0.0217, 0.0575], ["S", 0.5227, 0.6883, 0.9984], ["S", 0.5266, 0.6917, 0.112], ["Mo", 0.6875, 0.1876, 0.0585], ["S", 0.3537, 0.8554, 0.9993], ["S", 0.3561, 0.854, 0.1133], ["Mo", 0.8552, 0.5241, 0.0585], ["S", 0.5227, 0.1882, 0.0005], ["S", 0.52, 0.188, 0.1148], ["Mo", 0.0222, 0.8551, 0.0574], ["S", 0.6895, 0.5202, 1.0], ["S", 0.687, 0.5232, 0.1144], ["Mo", 0.0216, 0.3542, 0.059], ["S", 0.6911, 0.0247, 1.0], ["S", 0.6871, 0.0193, 0.1146], ["O", 0.7991, 0.2989, 0.6157], ["Mg", 0.9766, 0.5164, 0.6204], ["O", 0.7251, 0.0856, 0.4345], ["O", 0.0397, 0.6091, 0.3293], ["Al", 0.4973, 0.6554, 0.5491], ["Al", 0.7587, 0.2625, 0.4306], ["Mg", 0.3572, 0.0235, 0.8629], ["Mg", 0.7664, 0.7404, 0.3501], ["O", 0.8447, 0.0096, 0.7367], ["Mg", 0.7036, 0.2202, 0.8493], ["Mg", 0.2604, 0.29, 0.7563], ["O", 0.1602, 0.3409, 0.8332], ["O", 0.9827, 0.7633, 0.2421], ["Mg", 0.5661, 0.9689, 0.5793], ["O", 0.1789, 0.0551, 0.6228], ["O", 0.0612, 0.8175, 0.7116], ["Mg", 0.4269, 0.9794, 0.2849], ["Mg", 0.0079, 0.3799, 0.8519], ["O", 0.3622, 0.6806, 0.8243], ["O", 0.0245, 0.2062, 0.5391], ["Mg", 0.2539, 0.531, 0.6717], ["Mg", 0.8839, 0.6422, 0.7005], ["Mg", 0.9092, 0.1707, 0.478], ["Mg", 0.0786, 0.8981, 0.7817], ["O", 0.9672, 0.8321, 0.3454], ["O", 0.8494, 0.1793, 0.8167], ["Mg", 0.2723, 0.6738, 0.1973], ["O", 0.3808, 0.2179, 0.4146], ["O", 0.0733, 0.5074, 0.5588], ["O", 0.1925, 0.6547, 0.6389], ["O", 0.532, 0.8971, 0.7512], ["Al", 0.6225, 0.2689, 0.6044], ["O", 0.9196, 0.3519, 0.4601], ["Al", 0.6392, 0.6842, 0.4485], ["Mg", 0.7891, 0.8174, 0.7558], ["O", 0.5338, 0.5468, 0.8803], ["Mg", 0.4968, 0.6773, 0.3636], ["O", 0.9001, 0.1318, 0.2402], ["O", 0.0458, 0.1271, 0.4414], ["O", 0.8322, 0.3779, 0.2725], ["Mg", 0.7232, 0.4655, 0.5], ["O", 0.6752, 0.9982, 0.6375], ["O", 0.5824, 0.5128, 0.4762], ["O", 0.4804, 0.0867, 0.6021], ["O", 0.0652, 0.3392, 0.7284], ["Mg", 0.7151, 0.0598, 0.7666], ["Mg", 0.818, 0.9098, 0.5398], ["Mg", 0.3268, 0.2345, 0.2894], ["O", 0.3608, 0.4186, 0.2947], ["O", 0.3538, 0.1879, 0.8754], ["O", 0.0705, 0.3439, 0.3115], ["Mg", 0.1834, 0.6774, 0.8275], ["O", 0.6103, 0.3537, 0.553], ["Mg", 0.6605, 0.2378, 0.3039], ["O", 0.6064, 0.5863, 0.3843], ["Mg", 0.546, 0.4053, 0.4142], ["O", 0.7704, 0.2766, 0.3664], ["O", 0.9111, 0.6234, 0.4976], ["Mg", 0.556, 0.0096, 0.6862], ["O", 0.6312, 0.756, 0.3035], ["Mg", 0.8065, 0.9513, 0.6652], ["Mg", 0.9685, 0.9865, 0.3874], ["O", 0.3201, 0.1849, 0.5214], ["O", 0.6978, 0.8854, 0.871], ["Mg", 0.3627, 0.1295, 0.668], ["Mg", 0.7261, 0.9529, 0.2814], ["O", 0.2154, 0.6648, 0.4707], ["Mg", 0.0243, 0.5295, 0.4924], ["O", 0.6059, 0.7054, 0.7862], ["O", 0.2494, 0.8971, 0.3258], ["O", 0.9721, 0.1548, 0.6457], ["O", 0.127, 0.1007, 0.7854], ["O", 0.4312, 0.9752, 0.4776], ["Al", 0.0524, 0.4904, 0.7419], ["O", 0.1026, 0.5639, 0.8875], ["Al", 0.2537, 0.8393, 0.478], ["Mg", 0.3222, 0.5756, 0.453], ["O", 0.6951, 0.3874, 0.8435], ["O", 0.7021, 0.1837, 0.7192], ["Mg", 0.4607, 0.6145, 0.2696], ["Mg", 0.2188, 0.245, 0.4065], ["Mg", 0.8601, 0.1602, 0.5867], ["O", 0.2721, 0.441, 0.3965], ["O", 0.4243, 0.4021, 0.7948], ["O", 0.2319, 0.8783, 0.8154], ["O", 0.351, 0.8251, 0.2417], ["Mg", 0.1669, 0.3964, 0.5566], ["O", 0.3968, 0.5955, 0.2037], ["Mg", 0.7352, 0.0776, 0.3644], ["O", 0.3493, 0.5058, 0.5193], ["Mg", 0.1157, 0.1086, 0.5075], ["O", 0.1526, 0.0948, 0.251], ["Mg", 0.0323, 0.1491, 0.2989], ["Mg", 0.7022, 0.3534, 0.7074], ["Mg", 0.957, 0.7975, 0.4608], ["Mg", 0.734, 0.6795, 0.6212], ["O", 0.5282, 0.0376, 0.8344], ["O", 0.811, 0.811, 0.4247], ["O", 0.2419, 0.3804, 0.6203], ["Mg", 0.8315, 0.5459, 0.8058], ["Mg", 0.9926, 0.1694, 0.7752], ["O", 0.8799, 0.7548, 0.8084], ["Mg", 0.4581, 0.3958, 0.5336], ["O", 0.7269, 0.5126, 0.7427], ["Mg", 0.0941, 0.77, 0.3702], ["Mg", 0.539, 0.851, 0.8331], ["O", 0.8536, 0.8772, 0.6054], ["O", 0.848, 0.2469, 0.9009], ["O", 0.863, 0.0245, 0.3368], ["O", 0.9284, 0.474, 0.695], ["Mg", 0.5112, 0.3608, 0.8512], ["Mg", 0.004, 0.875, 0.6485], ["Mg", 0.3183, 0.073, 0.3646], ["Mg", 0.4298, 0.6904, 0.7528], ["Mg", 0.9444, 0.4114, 0.3376], ["O", 0.7339, 0.0374, 0.5325], ["Mg", 0.4021, 0.9579, 0.7728], ["O", 0.4273, 0.5504, 0.7028], ["Mg", 0.3552, 0.5039, 0.8383], ["Mg", 0.2217, 0.7016, 0.2924], ["Al", 0.2471, 0.4482, 0.3324], ["O", 0.5549, 0.3212, 0.6567], ["Mg", 0.8459, 0.0705, 0.8793], ["O", 0.148, 0.8639, 0.4336], ["O", 0.2004, 0.8412, 0.5422], ["Mg", 0.2132, 0.7816, 0.6927], ["O", 0.9171, 0.666, 0.6191], ["Mg", 0.4497, 0.1634, 0.4734], ["O", 0.5101, 0.7391, 0.4314], ["O", 0.9877, 0.9104, 0.5179], ["Mg", 0.7065, 0.7249, 0.8486], ["Mg", 0.2965, 0.0372, 0.5686], ["O", 0.2247, 0.6356, 0.7337], ["O", 0.999, 0.5171, 0.7995], ["O", 0.1725, 0.1305, 0.3435], ["O", 0.2831, 0.2457, 0.6898], ["Al", 0.1515, 0.2023, 0.6431], ["O", 0.5436, 0.5633, 0.5928], ["Mg", 0.9814, 0.3506, 0.2441], ["Mg", 0.9929, 0.7578, 0.5538], ["O", 0.3347, 0.6314, 0.322], ["Mg", 0.4347, 0.4283, 0.6502], ["O", 0.6416, 0.3126, 0.4503], ["Mg", 0.8827, 0.25, 0.6828], ["Mg", 0.9511, 0.5788, 0.2611], ["Mg", 0.2414, 0.6968, 0.5703], ["O", 0.6204, 0.039, 0.305], ["Mg", 0.0939, 0.9138, 0.2897], ["O", 0.4419, 0.7738, 0.5638], ["O", 0.0177, 0.0698, 0.8945], ["Mg", 0.182, 0.1788, 0.8536], ["O", 0.3685, 0.9799, 0.7033], ["O", 0.6464, 0.7586, 0.5107], ["O", 0.7858, 0.7551, 0.6887], ["O", 0.1003, 0.5527, 0.2322], ["Mg", 0.5632, 0.536, 0.7496], ["Mg", 0.5871, 0.9231, 0.4749], ["O", 0.4572, 0.1715, 0.3048], ["H", 0.9151, 0.1063, 0.2078], ["H", 0.9962, 0.7804, 0.2074], ["H", 0.3814, 0.5144, 0.1855], ["H", 0.1456, 0.0886, 0.2157], ["H", 0.1478, 0.5793, 0.9186], ["H", 0.8494, 0.2839, 0.933], ["H", 0.5327, 0.5566, 0.9153], ["H", 0.0088, 0.9955, 0.9152]]}, "structure_after_r2scan": {"lattice_angstrom": [[11.0, 0.0, 0.0], [-5.5, 9.526, 0.0], [0.0, 0.0, 27.207]], "sites_fractional": [["Mo", 0.246, 0.7471, 0.0538], ["S", 0.914, 0.415, 0.9983], ["S", 0.912, 0.4116, 0.1125], ["Mo", 0.4125, 0.0796, 0.054], ["S", 0.0782, 0.7462, 0.997], ["S", 0.0805, 0.7464, 0.1123], ["Mo", 0.2448, 0.245, 0.0542], ["S", 0.9125, 0.9117, 0.9976], ["S", 0.9124, 0.9123, 0.1124], ["Mo", 0.4146, 0.5801, 0.0539], ["S", 0.0783, 0.2458, 0.997], ["S", 0.0792, 0.2456, 0.1123], ["Mo", 0.579, 0.9115, 0.0538], ["S", 0.2461, 0.5787, 0.9971], ["S", 0.2475, 0.5811, 0.1104], ["Mo", 0.58, 0.4118, 0.0541], ["S", 0.2445, 0.0784, 0.9967], ["S", 0.2467, 0.0799, 0.112], ["Mo", 0.7458, 0.7455, 0.0547], ["S", 0.4125, 0.4112, 0.9969], ["S", 0.413, 0.4117, 0.1109], ["Mo", 0.9129, 0.079, 0.0547], ["S", 0.5806, 0.7457, 0.9962], ["S", 0.5799, 0.7468, 0.1114], ["Mo", 0.7459, 0.2455, 0.0545], ["S", 0.4124, 0.9131, 0.9961], ["S", 0.4132, 0.9131, 0.1112], ["Mo", 0.9131, 0.5798, 0.0552], ["S", 0.5798, 0.2457, 0.9964], ["S", 0.5792, 0.2453, 0.1117], ["Mo", 0.0796, 0.9126, 0.055], ["S", 0.7472, 0.5795, 0.9971], ["S", 0.7451, 0.5784, 0.1122], ["Mo", 0.0788, 0.412, 0.0549], ["S", 0.7462, 0.0776, 0.9973], ["S", 0.7447, 0.0778, 0.1118], ["O", 0.7849, 0.2897, 0.6151], ["Mg", 0.9564, 0.5036, 0.6209], ["O", 0.7175, 0.0745, 0.4333], ["O", 0.0533, 0.5921, 0.3282], ["Al", 0.4786, 0.6411, 0.5487], ["Al", 0.7556, 0.2531, 0.4276], ["Mg", 0.3346, 0.0176, 0.8624], ["Mg", 0.765, 0.7186, 0.3525], ["O", 0.8239, 0.9982, 0.7373], ["Mg", 0.6841, 0.2154, 0.8477], ["Mg", 0.2493, 0.2808, 0.7546], ["O", 0.1427, 0.3435, 0.8441], ["O", 0.9909, 0.7439, 0.2449], ["Mg", 0.5524, 0.9559, 0.5792], ["O", 0.1629, 0.0439, 0.6208], ["O", 0.0354, 0.81, 0.7114], ["Mg", 0.4265, 0.9759, 0.2851], ["Mg", 0.9911, 0.3831, 0.8556], ["O", 0.3424, 0.6761, 0.8282], ["O", 0.0108, 0.1948, 0.5406], ["Mg", 0.2192, 0.5026, 0.6764], ["Mg", 0.8578, 0.632, 0.7018], ["Mg", 0.8978, 0.1582, 0.4787], ["Mg", 0.057, 0.8951, 0.7813], ["O", 0.9656, 0.8039, 0.3528], ["O", 0.8286, 0.1702, 0.8167], ["Mg", 0.2789, 0.652, 0.2056], ["O", 0.3698, 0.2025, 0.4187], ["O", 0.0628, 0.5048, 0.5581], ["O", 0.1675, 0.6352, 0.6441], ["O", 0.5106, 0.8878, 0.7524], ["Al", 0.6072, 0.2561, 0.6029], ["O", 0.914, 0.3405, 0.4589], ["Al", 0.625, 0.6693, 0.4489], ["Mg", 0.763, 0.8045, 0.756], ["O", 0.5169, 0.5425, 0.8826], ["Mg", 0.503, 0.6772, 0.362], ["O", 0.8991, 0.1031, 0.2387], ["O", 0.0336, 0.1099, 0.4438], ["O", 0.8438, 0.3615, 0.2698], ["Mg", 0.7128, 0.4519, 0.4976], ["O", 0.6622, 0.9949, 0.6383], ["O", 0.5694, 0.498, 0.4762], ["O", 0.4638, 0.0734, 0.6033], ["O", 0.0461, 0.3353, 0.7281], ["Mg", 0.6945, 0.0496, 0.7665], ["Mg", 0.8013, 0.8933, 0.5399], ["Mg", 0.3244, 0.2038, 0.2965], ["O", 0.3587, 0.3898, 0.2963], ["O", 0.3319, 0.1803, 0.8799], ["O", 0.0744, 0.3247, 0.3079], ["Mg", 0.1629, 0.6718, 0.8242], ["O", 0.5912, 0.325, 0.5474], ["Mg", 0.6674, 0.2254, 0.2991], ["O", 0.5963, 0.5724, 0.3847], ["Mg", 0.5338, 0.3895, 0.4133], ["O", 0.7725, 0.2626, 0.3634], ["O", 0.9011, 0.6118, 0.494], ["Mg", 0.5349, 0.9983, 0.6856], ["O", 0.6394, 0.7371, 0.3025], ["Mg", 0.7857, 0.9375, 0.6659], ["Mg", 0.9594, 0.9717, 0.3891], ["O", 0.3056, 0.1723, 0.5228], ["O", 0.6782, 0.8809, 0.8743], ["Mg", 0.3479, 0.1187, 0.6654], ["Mg", 0.7268, 0.9335, 0.2809], ["O", 0.1963, 0.6572, 0.4593], ["Mg", 0.0159, 0.5196, 0.4903], ["O", 0.5819, 0.6953, 0.7884], ["O", 0.2551, 0.8835, 0.3352], ["O", 0.9562, 0.1428, 0.6474], ["O", 0.1103, 0.1012, 0.7875], ["O", 0.4233, 0.9657, 0.4795], ["Al", 0.0237, 0.4805, 0.7437], ["O", 0.0828, 0.573, 0.8889], ["Al", 0.2467, 0.8297, 0.4789], ["Mg", 0.3082, 0.5647, 0.4497], ["O", 0.6746, 0.3826, 0.8482], ["O", 0.6795, 0.1731, 0.7195], ["Mg", 0.4751, 0.5806, 0.2711], ["Mg", 0.2081, 0.2312, 0.41], ["Mg", 0.8449, 0.145, 0.5871], ["O", 0.2582, 0.4235, 0.3957], ["O", 0.4011, 0.3908, 0.7985], ["O", 0.2114, 0.8753, 0.8141], ["O", 0.328, 0.811, 0.2446], ["Mg", 0.1515, 0.3875, 0.5563], ["O", 0.4242, 0.5991, 0.2051], ["Mg", 0.7316, 0.0626, 0.3633], ["O", 0.3323, 0.4954, 0.5175], ["Mg", 0.1013, 0.0946, 0.5106], ["O", 0.148, 0.0653, 0.257], ["Mg", 0.0315, 0.1273, 0.3003], ["Mg", 0.6823, 0.3446, 0.7072], ["Mg", 0.9471, 0.7904, 0.4606], ["Mg", 0.7147, 0.6674, 0.6207], ["O", 0.5071, 0.0327, 0.8352], ["O", 0.7971, 0.7987, 0.4257], ["O", 0.2225, 0.3693, 0.6208], ["Mg", 0.8074, 0.538, 0.8083], ["Mg", 0.9718, 0.1615, 0.774], ["O", 0.8587, 0.7495, 0.8097], ["Mg", 0.4434, 0.3831, 0.5331], ["O", 0.7019, 0.4986, 0.7455], ["Mg", 0.0885, 0.7348, 0.3777], ["Mg", 0.5182, 0.8471, 0.8358], ["O", 0.8327, 0.8664, 0.6067], ["O", 0.8268, 0.2451, 0.9012], ["O", 0.8599, 0.0071, 0.3369], ["O", 0.9035, 0.466, 0.6962], ["Mg", 0.4901, 0.3537, 0.8551], ["Mg", 0.9898, 0.8665, 0.6453], ["Mg", 0.2696, 0.0224, 0.3859], ["Mg", 0.4053, 0.6808, 0.7553], ["Mg", 0.9495, 0.3919, 0.3349], ["O", 0.7195, 0.0233, 0.5323], ["Mg", 0.3832, 0.9528, 0.7724], ["O", 0.395, 0.5293, 0.7071], ["Mg", 0.3372, 0.5, 0.8415], ["Mg", 0.2446, 0.7095, 0.3046], ["Al", 0.2482, 0.4297, 0.3311], ["O", 0.5409, 0.3137, 0.6541], ["Mg", 0.8278, 0.0686, 0.8794], ["O", 0.1466, 0.8685, 0.4352], ["O", 0.1892, 0.8243, 0.5423], ["Mg", 0.1876, 0.7695, 0.6955], ["O", 0.8993, 0.6556, 0.6178], ["Mg", 0.4545, 0.1627, 0.479], ["O", 0.4987, 0.7275, 0.43], ["O", 0.9734, 0.894, 0.52], ["Mg", 0.6849, 0.7196, 0.8501], ["Mg", 0.282, 0.0227, 0.568], ["O", 0.1966, 0.6299, 0.7407], ["O", 0.9698, 0.5038, 0.8016], ["O", 0.1604, 0.1028, 0.3493], ["O", 0.2664, 0.2323, 0.6886], ["Al", 0.1344, 0.1897, 0.6418], ["O", 0.525, 0.5462, 0.5916], ["Mg", 0.9813, 0.3202, 0.2407], ["Mg", 0.9798, 0.7376, 0.5521], ["O", 0.3436, 0.6122, 0.3181], ["Mg", 0.4156, 0.4201, 0.6505], ["O", 0.6391, 0.3049, 0.4463], ["Mg", 0.8584, 0.2345, 0.6818], ["Mg", 0.9722, 0.5604, 0.2565], ["Mg", 0.2279, 0.6866, 0.5773], ["O", 0.6183, 0.0185, 0.3033], ["Mg", 0.0921, 0.8867, 0.2966], ["O", 0.4249, 0.758, 0.5672], ["O", 0.9962, 0.0615, 0.8966], ["Mg", 0.1636, 0.1794, 0.8562], ["O", 0.3463, 0.968, 0.7028], ["O", 0.6277, 0.7442, 0.5107], ["O", 0.7491, 0.7322, 0.6896], ["O", 0.0911, 0.5102, 0.2169], ["Mg", 0.5403, 0.5255, 0.7522], ["Mg", 0.5793, 0.9141, 0.4735], ["O", 0.4735, 0.1688, 0.2913], ["H", 0.9182, 0.0712, 0.2082], ["H", 0.0201, 0.7754, 0.2118], ["H", 0.407, 0.5211, 0.1845], ["H", 0.1475, 0.0592, 0.2218], ["H", 0.1515, 0.5925, 0.914], ["H", 0.8224, 0.2858, 0.9319], ["H", 0.5153, 0.5526, 0.9177], ["H", 0.9724, 0.9649, 0.8992]]}, "definitions": "The barrier for holes is the channel's valence edge less the insulator's, and that for electrons is the insulator's conduction edge less the channel's. By our own rule, the glass's valence edge passes over one filled level for every 20 anions, which in oxides usually puts it 0.2 to 0.7 eV under the highest, and with nitrogen can put it further. Its conduction edge passes over up to as many empty levels that are spread over fewer than ten atoms.", "run_times": ["r²SCAN and HSE06 on the channel in our DFT code, 2 runs (3 to 12 atoms): 8 to 30 s each on 16 vCPUs (AMD EPYC, Intel Xeon).", "melt, quench and vibrations of the glass with PET-MAD, 6 runs (131 atoms): 1,140 to 2,102 s each on 4 vCPUs (AMD EPYC, Intel Xeon).", "r²SCAN relaxation of the glass in our DFT code, 6 runs (131 atoms): 103 to 447 s each on 16 vCPUs (AMD EPYC, Intel Xeon).", "levels of the glass in our DFT code, once with HSE06 and twice with dielectric-dependent PBE0, 6 runs (131 atoms): 285 to 595 s each on 16 vCPUs (AMD EPYC).", "melt and quench of the film with PET-MAD, 16 runs (166 atoms): 1,147 to 3,192 s each on 4 vCPUs (AMD EPYC, Intel Xeon).", "relaxation of the sheet on the film with PET-MAD and D3, 16 runs (202 atoms): 374 to 704 s each on 4 vCPUs (AMD EPYC, Intel Xeon).", "r²SCAN+rVV10 relaxation of the stack in our DFT code, 16 runs (202 atoms): 73 to 170 s each on 16 vCPUs (AMD EPYC, Intel Xeon)."]}